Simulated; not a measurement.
{"formula": "SrNiRuP2", "space_group": "I-4m2", "property": "Mössbauer parameters", "of": {"nucleus": "99Ru"}, "method": {"name": "r²SCAN", "program": "dft", "known_error": "In our tests its isomer shifts missed 11 measured ones by 0.06 mm/s on average, of a range of 1.9."}, "notes": ["The parameters are for atoms at rest. Velocities are for the γ ray of 89.4 keV. The coupling is eQVzz, for the excited level's tabulated quadrupole moment Q of +231 mb (Stone, IAEA, INDC(NDS)-0833, 2021).", "The hyperfine field rests on the calculated magnetic order, leaves out its orbital and dipolar parts, which can be as large, and isn't given as a value. In our tests on two oxides, with parallel spins, it was 0.9 and 2.9 times the measured one.", "The isomer shift is against Ru metal, from the density at the nucleus by a straight line that is fitted to the measured shifts of 11 sites. Four of those are complex ions, which we calculated in salts of our own choice. We haven't compared this nucleus's calculated couplings with measured ones.", "The gradients are those of the magnetic state, whose order, uneven filling of the orbitals or slight distortion can give a site a gradient or an asymmetry that the structure's symmetry forbids."], "caution": "The crystal's structure or ground state is in some doubt; see the notes after the results.", "structure": {"cell": {"a": 3.858, "c": 11.897}, "sites": [["Sr", "2a", 0, 0, 0], ["Ni", "2c", 0, 0.5, 0.25], ["Ru", "2d", 0, 0.5, 0.75], ["P", "4e", 0, 0, 0.3533]], "relaxed_in": "r²SCAN", "starting_structure": "a calculated one from the Alexandria database"}, "values": {"sites": {"Ru": {"isomer_shift_mm_per_s": -0.27, "quadrupole_coupling_mm_per_s": -0.06, "Vzz_1e21_V_per_m2": -0.73, "asymmetry": 0, "Vzz_axis": "along c", "contact_hyperfine_field_T": null}}}, "ground_state": {"method": "r²SCAN", "program": "dft", "energy_above_hull_meV_per_atom": 44, "magnetic_order": "ferromagnetic", "kind_of_order_is_decided_in_this_method": false}, "notes_on_the_results": {"notes": ["At Ru the calculation gives a contact hyperfine field of +1.6 T, counted as positive along the crystal's net spin moment.", "By Löwdin's projections, Ru's d orbitals hold 7.47 electrons, and dxy + dx²−y² − (dxz + dyz)/2 − dz² is −0.19, with z along the axis of Vzz. These counts move charge from anions to cations, so they compare only between sites with like neighbours, and to about 0.03 electron. A positive imbalance makes Vzz more positive, but uneven p orbitals, which aren't counted, often outweigh it.", "The remaining notes are on the crystal's structure and ground state.", "The magnetic order is undecided, since the lowest states are too close to rank with confidence. DFT often gives a metal weak moments that the real one lacks, so this one's may not be real."]}, "run_times": {"this_property": ["r²SCAN single point with electric field gradients (5 atoms, 4,608 k-points, spin-polarised): 50 s on 16 vCPUs (AMD EPYC).", "r²SCAN single point with electric field gradients (5 atoms, 2,304 k-points, spin-polarised): 70 s on 4 vCPUs (AMD EPYC).", "r²SCAN single point (5 atoms, 972 k-points, spin-polarised): 62 s on 4 vCPUs (AMD EPYC).", "Together these used 22 vCPU-minutes."]}}